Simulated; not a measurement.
{"series": "Wet etching by water, with 3 further water molecules: M(OH)₂(H₂O)–NH₂", "what_changes": "the element M", "about": "These values are gathered from the members' own records, and the series may have further members that aren't given here. A pair of members is compared in the methods that have both. The methods disagree on it if two put it in opposite orders, each by more than any stated margin, and it's otherwise too close to tell if one is within that margin. Signs are counted likewise. A percentage is null where the mean size is within the margin. Agreement between methods doesn't show that they're right.", "quantities": [{"quantity": "the free-energy barrier at 25 °C, in kJ/mol, as the largest rise from the separate reactants, their complex or an intermediate", "methods_and_checks": ["Each cluster is a free molecule, whose name gives the bond that breaks after a dash, or as atoms 1 and 2 of its SMILES, and one step's rate isn't a film's etch rate. The functionals' values are def2-TZVPD single points by PySCF 2.15.1, in SMD water unless another continuum is named, on B3LYP-D4's structures, which a learned potential proposed, and with B3LYP-D4's vibrations. Any CCSD(T) is Psi4 1.11's DLPNO, with MP2's correction to the basis limit and ωB97M-V's solvation. The separate reactants are the cluster alone, and the etchant with its waters, each at 1 mol/L but for water, which is pure. Every method's barrier is along the path whose top is the lowest found by ωB97M-V, though it may start from a minimum beside that path, and every method's highest free energy is on that same path, which needn't be the lowest by the other methods. These calculations missed their check against measurements. ωB97M-V's barriers are 13 kJ/mol (17%) off on average for molecules in water, and order 49 of 53 clearly different pairs rightly, but its differences are about as far off as the measured ones are large. Against films' etch rates it's 27 kJ/mol (30%) off for Si, Ge and their compounds, and 44 (54%) too low for metals' oxides. It orders only 24 of 35 clear pairs of films rightly, and wrongly makes nitride faster than silica in dilute HF, and Ge slower than Si in H₂O₂.", "A metal starts with at most four neighbours here, fewer than it has in many solids, and so may react far more easily than its film. Its levels include its uptake of water, which is taken to be fast, so they aren't like for like with a nonmetal's. It can take up only the case's own few waters, which it shares with any second metal, so it may still have too few."], "members": [{"member": "Al(OH)₂(H₂O)–NH₂", "note": "Hydrolysis. The cluster's form has NH₃(Al) and OH(Al) in place of the named form's NH₂(Al) and OH₂(Al), since none was found that is clearly lower by ωB97M-V.", "ωB97M-V": 34.3, "PBE0-D3(BJ)": 31.9, "r²SCAN-D4": 27.2, "LC-ωPBE-D3(BJ)": 38.8, "CCSD(T)": 39.7, "ωB97M-V in C-PCM": 27.2}, {"member": "Ga(OH)₂(H₂O)–NH₂", "note": "Hydrolysis. The cluster's form has NH₃(Ga) and OH(Ga) in place of the named form's NH₂(Ga) and OH₂(Ga), since none was found that is clearly lower by ωB97M-V.", "ωB97M-V": 48.6, "PBE0-D3(BJ)": 46.0, "r²SCAN-D4": 39.7, "LC-ωPBE-D3(BJ)": 54.0, "ωB97M-V in C-PCM": 39.5}, {"member": "In(OH)₂(H₂O)–NH₂", "note": "Hydrolysis. The cluster's form has NH₃(In) and OH(In) in place of the named form's NH₂(In) and OH₂(In), since none was found that is clearly lower by ωB97M-V.", "ωB97M-V": 41.7, "PBE0-D3(BJ)": 37.5, "r²SCAN-D4": 41.0, "LC-ωPBE-D3(BJ)": 42.7, "ωB97M-V in C-PCM": 43.2}], "agreement": {"margin": 4.0, "all methods": {"on_each_member's_sign": {"agree": 3, "disagree": 0}, "on_each_pair's_order": {"agree": 1, "disagree": 0, "too_close_to_tell": 2}}, "PBE0-D3(BJ) against ωB97M-V": {"on_each_member's_sign": {"agree": 3, "disagree": 0}, "on_each_pair's_order": {"agree": 3, "disagree": 0}, "mean_difference": -3.07, "mean_absolute_difference_as_percent_of_the_mean_size": 7.4, "mean_absolute_difference_in_changes_between_members_as_percent_of_their_mean_size": 12.6}, "r²SCAN-D4 against ωB97M-V": {"on_each_member's_sign": {"agree": 3, "disagree": 0}, "on_each_pair's_order": {"agree": 2, "disagree": 0, "too_close_to_tell": 1}, "mean_difference": -5.57, "mean_absolute_difference_as_percent_of_the_mean_size": 13.4, "mean_absolute_difference_in_changes_between_members_as_percent_of_their_mean_size": 57.3}, "LC-ωPBE-D3(BJ) against ωB97M-V": {"on_each_member's_sign": {"agree": 3, "disagree": 0}, "on_each_pair's_order": {"agree": 2, "disagree": 0, "too_close_to_tell": 1}, "mean_difference": 3.63, "mean_absolute_difference_as_percent_of_the_mean_size": 8.7, "mean_absolute_difference_in_changes_between_members_as_percent_of_their_mean_size": 30.8}, "ωB97M-V in C-PCM against ωB97M-V": {"on_each_member's_sign": {"agree": 3, "disagree": 0}, "on_each_pair's_order": {"agree": 2, "disagree": 0, "too_close_to_tell": 1}, "mean_difference": -4.9, "mean_absolute_difference_as_percent_of_the_mean_size": 14.2, "mean_absolute_difference_in_changes_between_members_as_percent_of_their_mean_size": 74.1}}}, {"quantity": "the path's highest free energy above the separate reactants at 25 °C, in kJ/mol", "methods_and_checks": ["Each cluster is a free molecule, whose name gives the bond that breaks after a dash, or as atoms 1 and 2 of its SMILES, and one step's rate isn't a film's etch rate. The functionals' values are def2-TZVPD single points by PySCF 2.15.1, in SMD water unless another continuum is named, on B3LYP-D4's structures, which a learned potential proposed, and with B3LYP-D4's vibrations. Any CCSD(T) is Psi4 1.11's DLPNO, with MP2's correction to the basis limit and ωB97M-V's solvation. The separate reactants are the cluster alone, and the etchant with its waters, each at 1 mol/L but for water, which is pure. Every method's barrier is along the path whose top is the lowest found by ωB97M-V, though it may start from a minimum beside that path, and every method's highest free energy is on that same path, which needn't be the lowest by the other methods. These calculations missed their check against measurements. ωB97M-V's barriers are 13 kJ/mol (17%) off on average for molecules in water, and order 49 of 53 clearly different pairs rightly, but its differences are about as far off as the measured ones are large. Against films' etch rates it's 27 kJ/mol (30%) off for Si, Ge and their compounds, and 44 (54%) too low for metals' oxides. It orders only 24 of 35 clear pairs of films rightly, and wrongly makes nitride faster than silica in dilute HF, and Ge slower than Si in H₂O₂.", "A metal starts with at most four neighbours here, fewer than it has in many solids, and so may react far more easily than its film. Its levels include its uptake of water, which is taken to be fast, so they aren't like for like with a nonmetal's. It can take up only the case's own few waters, which it shares with any second metal, so it may still have too few."], "members": [{"member": "Al(OH)₂(H₂O)–NH₂", "ωB97M-V": 34.3, "PBE0-D3(BJ)": 31.9, "r²SCAN-D4": 26.2, "LC-ωPBE-D3(BJ)": 38.8, "CCSD(T)": 39.7, "ωB97M-V in C-PCM": 27.2}, {"member": "Ga(OH)₂(H₂O)–NH₂", "ωB97M-V": 48.6, "PBE0-D3(BJ)": 46.0, "r²SCAN-D4": 39.7, "LC-ωPBE-D3(BJ)": 54.0, "ωB97M-V in C-PCM": 39.5}, {"member": "In(OH)₂(H₂O)–NH₂", "ωB97M-V": 38.6, "PBE0-D3(BJ)": 35.4, "r²SCAN-D4": 27.9, "LC-ωPBE-D3(BJ)": 42.7, "ωB97M-V in C-PCM": 28.4}], "agreement": {"margin": 4.0, "all methods": {"on_each_member's_sign": {"agree": 3, "disagree": 0}, "on_each_pair's_order": {"agree": 2, "disagree": 0, "too_close_to_tell": 1}}, "PBE0-D3(BJ) against ωB97M-V": {"on_each_member's_sign": {"agree": 3, "disagree": 0}, "on_each_pair's_order": {"agree": 2, "disagree": 0, "too_close_to_tell": 1}, "mean_difference": -2.73, "mean_absolute_difference_as_percent_of_the_mean_size": 6.7, "mean_absolute_difference_in_changes_between_members_as_percent_of_their_mean_size": 5.6}, "r²SCAN-D4 against ωB97M-V": {"on_each_member's_sign": {"agree": 3, "disagree": 0}, "on_each_pair's_order": {"agree": 2, "disagree": 0, "too_close_to_tell": 1}, "mean_difference": -9.23, "mean_absolute_difference_as_percent_of_the_mean_size": 22.8, "mean_absolute_difference_in_changes_between_members_as_percent_of_their_mean_size": 18.2}, "LC-ωPBE-D3(BJ) against ωB97M-V": {"on_each_member's_sign": {"agree": 3, "disagree": 0}, "on_each_pair's_order": {"agree": 2, "disagree": 0, "too_close_to_tell": 1}, "mean_difference": 4.67, "mean_absolute_difference_as_percent_of_the_mean_size": 11.5, "mean_absolute_difference_in_changes_between_members_as_percent_of_their_mean_size": 9.1}, "ωB97M-V in C-PCM against ωB97M-V": {"on_each_member's_sign": {"agree": 3, "disagree": 0}, "on_each_pair's_order": {"agree": 2, "disagree": 0, "too_close_to_tell": 1}, "mean_difference": -8.8, "mean_absolute_difference_as_percent_of_the_mean_size": 21.7, "mean_absolute_difference_in_changes_between_members_as_percent_of_their_mean_size": 21.7}}}, {"quantity": "the free energy of the whole reaction with the neutral reagent, between separate molecules with no explicit water at 25 °C, in kJ/mol", "methods_and_checks": ["Each cluster is a free molecule, whose name gives the bond that breaks after a dash, or as atoms 1 and 2 of its SMILES, and one step's rate isn't a film's etch rate. The functionals' values are def2-TZVPD single points by PySCF 2.15.1, in SMD water unless another continuum is named, on B3LYP-D4's structures, which a learned potential proposed, and with B3LYP-D4's vibrations. Any CCSD(T) is Psi4 1.11's DLPNO, with MP2's correction to the basis limit and ωB97M-V's solvation. The separate reactants are the cluster alone, and the etchant with its waters, each at 1 mol/L but for water, which is pure.", "Against eight measured equilibria, ωB97M-V's net reactions are 28 kJ/mol (109%) too favourable for the four in which HF replaces a borate's OH, and 6 (47%) off on average for the rest."], "members": [{"member": "Al(OH)₂(H₂O)–NH₂", "note": "The form of [NH2][Al]([OH])([OH])<-[OH2] that is used has NH₃(Al) and OH(Al) in place of the named form's NH₂(Al) and OH₂(Al), since none was found that is clearly lower by ωB97M-V.", "ωB97M-V": 25.0, "PBE0-D3(BJ)": 29.3, "r²SCAN-D4": 26.3, "LC-ωPBE-D3(BJ)": 30.5, "CCSD(T)": 25.6, "ωB97M-V in C-PCM": 25.1}, {"member": "Ga(OH)₂(H₂O)–NH₂", "note": "The form of [NH2][Ga]([OH])([OH])<-[OH2] that is used has NH₃(Ga) and OH(Ga) in place of the named form's NH₂(Ga) and OH₂(Ga), since none was found that is clearly lower by ωB97M-V.", "ωB97M-V": 39.1, "PBE0-D3(BJ)": 43.1, "r²SCAN-D4": 40.7, "LC-ωPBE-D3(BJ)": 45.1, "CCSD(T)": 40.6, "ωB97M-V in C-PCM": 37.9}, {"member": "In(OH)₂(H₂O)–NH₂", "note": "The form of [NH2][In]([OH])([OH])<-[OH2] that is used has NH₃(In) and OH(In) in place of the named form's NH₂(In) and OH₂(In), since none was found that is clearly lower by ωB97M-V.", "ωB97M-V": 33.6, "PBE0-D3(BJ)": 36.9, "r²SCAN-D4": 33.9, "LC-ωPBE-D3(BJ)": 38.6, "CCSD(T)": 34.4, "ωB97M-V in C-PCM": 35.2}], "agreement": {"margin": 4.0, "all methods": {"on_each_member's_sign": {"agree": 3, "disagree": 0}, "on_each_pair's_order": {"agree": 2, "disagree": 0, "too_close_to_tell": 1}}, "PBE0-D3(BJ) against ωB97M-V": {"on_each_member's_sign": {"agree": 3, "disagree": 0}, "on_each_pair's_order": {"agree": 3, "disagree": 0}, "mean_difference": 3.87, "mean_absolute_difference_as_percent_of_the_mean_size": 11.9, "mean_absolute_difference_in_changes_between_members_as_percent_of_their_mean_size": 7.1}, "r²SCAN-D4 against ωB97M-V": {"on_each_member's_sign": {"agree": 3, "disagree": 0}, "on_each_pair's_order": {"agree": 3, "disagree": 0}, "mean_difference": 1.07, "mean_absolute_difference_as_percent_of_the_mean_size": 3.3, "mean_absolute_difference_in_changes_between_members_as_percent_of_their_mean_size": 9.2}, "LC-ωPBE-D3(BJ) against ωB97M-V": {"on_each_member's_sign": {"agree": 3, "disagree": 0}, "on_each_pair's_order": {"agree": 3, "disagree": 0}, "mean_difference": 5.5, "mean_absolute_difference_as_percent_of_the_mean_size": 16.9, "mean_absolute_difference_in_changes_between_members_as_percent_of_their_mean_size": 7.1}, "CCSD(T) against ωB97M-V": {"on_each_member's_sign": {"agree": 3, "disagree": 0}, "on_each_pair's_order": {"agree": 3, "disagree": 0}, "mean_difference": 0.967, "mean_absolute_difference_as_percent_of_the_mean_size": 3.0, "mean_absolute_difference_in_changes_between_members_as_percent_of_their_mean_size": 6.4}, "ωB97M-V in C-PCM against ωB97M-V": {"on_each_member's_sign": {"agree": 3, "disagree": 0}, "on_each_pair's_order": {"agree": 2, "disagree": 0, "too_close_to_tell": 1}, "mean_difference": 0.167, "mean_absolute_difference_as_percent_of_the_mean_size": 3.0, "mean_absolute_difference_in_changes_between_members_as_percent_of_their_mean_size": 19.9}}}]}